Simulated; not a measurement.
{"formula": "Bi2O3", "space_group": "P6_3mc", "property": "dielectric response", "method": {"name": "r²SCAN perturbation theory, at 0 K", "program": "dft", "known_error": "In our tests of r²SCAN on salts of Pb or Bi, without spin–orbit coupling, no electronic permittivity under 10 was compared with a measurement."}, "notes": ["r²SCAN can greatly overstate the polar distortion of a salt of Pb or Bi, and the frequencies and the static permittivity may then be well off.", "The indices and the reflectance, at normal incidence, hold well below the gap and above the vibrations, and the polarisability is by Clausius and Mossotti's relation. A single permittivity is a mean over directions, and the single index and the reflectance follow from the mean electronic permittivity. The principal indices are listed lowest first, and the birefringence is their spread.", "Tensors have x along a and y in the plane of a and b, and a Born tensor is that of the atom at its site's listed position, with a row for each direction of the field. An element's sites are numbered in the structure's order.", "The listed frequencies are harmonic, at Γ and transverse, with each degenerate set given once, and a negative one is imaginary. Stability away from Γ wasn't calculated.", "The remaining notes are on the crystal's structure and ground state.", "A real form can lie above another if it is made at high pressure or temperature. DFT can also misrank two forms, as r²SCAN puts rutile above anatase, and hcp Co above bcc.", "The gap in r²SCAN is typically 20 to 30% too narrow, by our tests.", "With spin–orbit coupling a gap in r²SCAN is usually too narrow, so it needn't be nearer the real one than the gap without."], "values": {"static_permittivity": null, "electronic_permittivity": 7.1, "ionic_permittivity": null, "refractive_index": 2.66, "principal_refractive_indices": [2.65, 2.671, 2.671], "birefringence": 0.021, "reflectance_below_the_gap": 0.206, "electronic_polarisability_Å3_per_formula_unit": 12.2, "static_permittivity_tensor": null, "electronic_permittivity_tensor": [[7.13, 0, 0], [0, 7.13, 0], [0, 0, 7.02]], "born_charges_e": [{"site": "Bi1", "mean": 3.86, "tensor": [[4.14, 0, 0], [0, 4.14, 0], [0, 0, 3.31]]}, {"site": "Bi2", "mean": 4.84, "tensor": [[4.51, 0.66, 0.29], [0.66, 5.27, -0.17], [0.13, -0.08, 4.74]]}, {"site": "O1", "mean": -3.02, "tensor": [[-2.63, -0.99, -0.58], [-0.99, -3.76, 0.34], [-0.19, 0.11, -2.67]]}, {"site": "O2", "mean": -3.11, "tensor": [[-3.07, -0.01, 0.21], [-0.01, -3.08, -0.12], [-0.04, 0.02, -3.17]]}], "infrared_active_frequencies_cm-1": [-36, 81, 109, 113, 149, 160, 201, 214, 266, 315, 347, 389, 443, 495, 546], "permittivity_that_each_adds": null, "other_optical_frequencies_cm-1": [-79, 31, 39, 63, 74, 76, 118, 126, 141, 156, 186, 194, 208, 228, 262, 327, 338, 442, 448, 449, 474, 529, 547], "highest_polar_longitudinal_frequency_cm-1": 611}, "measured": ["Measured on Bi2O3 (P21/c): refractive index 2.45 (at 589 nm)."], "structure": {"cell": {"a": 7.692, "c": 5.952}, "sites": [["Bi", "2b", "1/3", "2/3", 0], ["Bi", "6c", 0.1748, 0.8252, 0.504], ["O", "6c", 0.1267, 0.8733, 0.1125], ["O", "6c", 0.4608, 0.5392, 0.7832]], "relaxed_in": "r²SCAN", "starting_structure": "a calculated one from the Materials Project"}, "ground_state": {"method": "r²SCAN", "program": "dft", "energy_above_hull_meV_per_atom": 52, "magnetic_order": "none"}, "notes_on_the_results": {"notes": ["The static permittivity is too unsure to count as a result. A vibration at Γ is imaginary, at 79i cm⁻¹, so in r²SCAN the crystal would distort, unless zero-point motion or heat holds it. The ions' response holds only at a minimum. Moving the atoms along the vibration at 79i cm⁻¹ would lower the space group to P31c. From the electrons and the real vibrations alone, the static permittivity would be 31.6 in the plane of a and b and 45.2 along c, with a mean of 36.1.", "The lowest optical vibration's kinetic energy is 64% Bi and 36% O, and the highest one's 96% O.", "By site, the lowest vibration's kinetic energy is 64% Bi2 and 35% O2.", "The remaining notes are on the crystal's structure and ground state.", "The crystal lies 52 meV per atom above another structure of this formula, a measured one (COD 1526458) in space group P2_1/c."]}, "run_times": {"this_property": ["r²SCAN DFPT Γ-point phonons, permittivity and Born charges with their ground state (20 atoms, 80 k-points, further k-points of its own for the field's response): 87 s on 16 vCPUs (AMD EPYC)."]}}